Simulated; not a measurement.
{"formula": "C14H6S4", "space_group": "C2/c", "property": "relaxed structure and formation energy", "method": {"name": "r²SCAN+rVV10", "program": "dft", "known_error": "On molecular and organic crystals with hydrogen in our tests, none with a Hubbard U, it put 14 formation energies 0.1 eV per atom below their measured enthalpies, and made volumes 5% too small, on average. Its competing phases and elements may have used any of our builds. Put on one zero, their energies agreed within 0.13 meV per atom in nine of ten, but about one magnetic run in fifty ended in another state."}, "notes": ["The hull is built from a list of measured and predicted phases of these elements, in the same method. Most of those were relaxed by a learned potential and then loosely by DFT, which in a few left the potential's cell as it was.", "The formation energy leaves out zero-point energy, which matters with so much hydrogen.", "The cohesive energy is relative to free atoms, and not to free molecules.", "An organic compound can lie far above the hull and still keep, since its bonds change only over high barriers.", "The groups are judged by their atoms' distances, and leave out bonds to metals.", "A label such as C1 counts that element's sites, in the structure's order.", "The formation energy is relative to graphite, H₂ molecules and orthorhombic S₈.", "Our list of phases has no other structure of this formula, so none was compared.", "In a crystal of molecules, the gap in r²SCAN+rVV10 was typically 35 to 45% narrower than by G₀W₀ in our tests."], "structure": {"cell": {"a": 18.337, "b": 4.309, "c": 14.78, "beta": 95.96}, "sites": [["C", "8f", 0.0273, 0.0728, 0.4155], ["C", "8f", 0.0394, 0.1939, 0.0632], ["C", "8f", 0.0658, 0.1188, 0.9785], ["C", "8f", 0.09, 0.3937, 0.1143], ["C", "8f", 0.1516, 0.4693, 0.0719], ["C", "8f", 0.1768, 0.2648, 0.7059], ["C", "8f", 0.2013, 0.3328, 0.6237], ["H", "8f", 0.0481, 0.1292, 0.3514], ["H", "8f", 0.2031, 0.1196, 0.7592], ["H", "8f", 0.2521, 0.2442, 0.6026], ["S", "8f", 0.094, 0.4372, 0.7199], ["S", "8f", 0.1506, 0.2921, 0.9662]], "relaxed_in": "r²SCAN+rVV10", "before_relaxation": {"source": "a measured one from the Crystallography Open Database", "space_group": "C2/c", "cell": {"a": 18.468, "b": 4.39, "c": 14.98, "beta": 96.04}, "sites": [["C", "8f", 0.0263, 0.0669, 0.4161], ["C", "8f", 0.0393, 0.1879, 0.0625], ["C", "8f", 0.0647, 0.1195, 0.9783], ["C", "8f", 0.09, 0.386, 0.1132], ["C", "8f", 0.1504, 0.4629, 0.0712], ["C", "8f", 0.1761, 0.2808, 0.7036], ["C", "8f", 0.1999, 0.343, 0.6226], ["H", "8f", 0.0438, 0.1104, 0.3615], ["H", "8f", 0.2015, 0.1579, 0.7468], ["H", "8f", 0.2428, 0.2683, 0.6036], ["S", "8f", 0.0943, 0.4526, 0.7181], ["S", "8f", 0.1487, 0.294, 0.9658]]}}, "values": {"formation_energy_eV_per_atom": 0.116, "energy_above_hull_meV_per_atom": 196, "cohesive_energy_eV_per_atom": 5.48, "band_gap_eV": 2.29, "gap_is_direct": false, "least_direct_gap_eV": 2.34, "density_g_per_cm3": 1.73, "volume_Å3_per_atom": 12.1, "magnetic_order": "none", "covalent_groups_of_non_metals_per_formula_unit": {"C14H6S4": 1}, "dimensions_of_bonding": 0, "is_polar": false, "nearest_neighbours_Å": {"C–H": 1.08, "C–C": 1.37, "C–S": 1.72}, "neighbours": {"C1 and C7": "1 H at 1.08 Å and 2 C at 1.37 to 1.41 Å (C–C–C 111 to 118°)", "C2": "3 C (1 at 1.40 and 2 at 1.42 Å)", "C3, C4 and C5": "2 C at 1.38 to 1.42 Å (114 to 122° apart) and 1 S at 1.72 to 1.75 Å", "C6": "1 H at 1.08 Å, 1 C at 1.37 Å and 1 S at 1.72 Å (C–C–S 113°)", "H1, H2 and H3": "1 C at 1.08 Å", "S1 and S2": "2 C at 1.72 to 1.75 Å (91 to 92° apart)"}, "lowest_mixture_of_other_formulas": [{"formula": "C", "share_of_atoms": 0.521}, {"formula": "CH4", "space_group": "I-43m", "share_of_atoms": 0.312, "formation_energy_eV_per_atom": -0.258, "structure_is_from": "the Materials Project"}, {"formula": "S", "share_of_atoms": 0.167}], "energy_above_that_mixture_meV_per_atom": 196}, "measured": ["Measured at 298 K: a = 18.468 Å, b = 4.390 Å, c = 14.980 Å and β = 96.04° (Iijima et al., ACS applied materials & interfaces, 2018; COD 4515429). The relaxed volume is 3.8% smaller. In the measured cell, the relaxed fractional coordinates put every atom but H within 0.08 Å of its measured place, and every H within 0.25 Å. A measured place of H is often rough, above all where it was found with X-rays, which hardly see H and put it too near the atom that it is bonded to.", "Measured: volume 12.58 Å³/atom (298 K, diffraction)."], "notes_on_the_results": {"notes": ["DFT reaches this structure both by itself and after a learned potential has taken the relaxation's first steps. No distortion of lower symmetry was looked for, except any that an order of spins or orbitals brings, so the crystal may be unstable against one.", "The strongest bonds, judged by their lengths, form separate C₁₄H₆S₄ groups, and the shortest contact between those is C–H at 2.64 Å. Between atoms other than H it is C–C at 3.43 Å.", "No moments survive from a start with parallel spins.", "The band gap is indirect, from the zone-boundary point k = (0.5, 0.5, 0) to Γ. The least direct gap lies at the zone-boundary point k = (0.5, 0.5, 0). Here k is in the reciprocal axes of the conventional cell."]}, "run_times": {"relaxation_and_ground_state": ["The learned potential PET-MAD, first guess at the structure, which DFT may not use (48 atoms): 28 s on 4 vCPUs (AMD EPYC).", "r²SCAN+rVV10 single point, 2 runs (48 atoms, spin-polarised): 12 s (20 k-points) and 14 s (25 k-points) on 16 vCPUs (AMD EPYC).", "r²SCAN+rVV10 relaxation, 4 runs (48 atoms): from 12 s (15 k-points, 5 steps) to 25 s (25 k-points, 12 steps) on 16 vCPUs (AMD EPYC), summing to 70 s.", "r²SCAN+rVV10 single point with band energies, 2 runs (48 atoms, 20 k-points): 12 s (bands at 28 k-points) and 19 s (bands at 64 k-points) on 16 vCPUs (AMD EPYC).", "Together these used 36 vCPU-minutes."]}}